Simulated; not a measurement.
{"formula": "NiS", "space_group": "R3m", "property": "relaxed structure and ground state", "method": {"name": "r²SCAN", "program": "dft", "in_general": "The crystal is relaxed with density functional theory in a plane-wave PAW code, using r²SCAN, a meta-GGA functional, with spin. DFT starts from a learned potential's guess (PET-MAD or PET-OMat) where that lies near the starting structure, and from the starting structure too where the guess goes far. A few collinear magnetic orders are tried wherever a moment survives, and the relaxation keeps the starting symmetry unless such an order lowers it. All this is at 0 K, for perfectly ordered crystals, without zero-point energy, spin–orbit coupling, a Hubbard U or long-range dispersion forces.", "caveats": ["In our tests r²SCAN made most magnetic metals' net moments too large, a few by over half. A weak moment can be several times too large, and even a large one may not be real.", "The ground state's runs didn't search the filling of the open d or f shell, so a state of lower energy, perhaps with a gap, may have been missed."]}, "notes": ["In our tests r²SCAN made most magnetic metals' net moments too large, a few by over half. A weak moment can be several times too large, and even a large one may not be real."], "values": {"volume_Å3_per_atom": 13.87, "density_g_per_cm3": 5.43, "formation_energy_eV_per_atom": -0.454, "cohesive_energy_eV_per_atom": 4.26, "band_gap_eV": 0.0, "magnetic_order": "antiferromagnetic", "net_spin_moment_μB_per_formula_unit": 0.0, "largest_atomic_spin_moment_μB": 0.57}, "structure": {"cell": {"a": 9.562, "c": 3.153}, "sites": [["Ni", "9b", 0.0874, 0.9126, 0], ["S", "9b", 0.2213, 0.7787, 0.1419]], "relaxed_in": "r²SCAN", "starting_structure": "a measured one from the Crystallography Open Database", "before_relaxation": {"space_group": "R3m", "cell": {"a": 9.607, "c": 3.143}, "sites": [["Ni", "9b", 0.0877, 0.9123, 0], ["S", "9b", 0.2211, 0.7789, 0.1421]]}}, "measured": ["Measured at an unlisted temperature: a = 9.607 Å and c = 3.143 Å (Grice and Ferguson, The Canadian Mineralogist 12, 248, 1974; COD 9004078). The relaxed volume is 0.6% smaller. In the measured cell, the relaxed fractional coordinates put every atom within 0.01 Å of its measured place."], "notes_on_the_results": {"notes": ["Relaxed NiS: space group R3m, 6 atoms in the primitive cell, 13.87 Å³ per atom, 5.43 g/cm³", "Neighbours: Ni has 5 S (3 at 2.26 and 2 at 2.36 Å) and 2 Ni at 2.51 Å. S has 5 Ni (3 at 2.26 and 2 at 2.36 Å).", "Formation energy: −0.454 eV per atom, from ferromagnetic fcc Ni (space group Fm-3m) and orthorhombic S₈ (space group Fddd).", "Cohesive energy: 4.26 eV per atom, from free atoms. The elements' own are Ni 4.65, S 2.95. The calculated values leave out spin–orbit coupling, which lowers the cohesive energy of this crystal by 0.06 eV per atom, to 4.20. That estimate has only the changes in the elements' own cohesive energies.", "Magnetism: antiferromagnetic, with no net moment. Spins are parallel out to 2.51 Å, and opposed in all of the Ni–Ni pairs at 3.15 Å and in all at 3.73 Å. The spins form alternating (001) layers, 1.1 Å apart. The moments within atomic spheres, whose radii are about 0.4 of each atom's shortest bond and so grow with it, are Ni ±0.57 μB. DFT often gives a metal weak moments that the real one lacks, so these may not be real.", "This is the lowest state found from eight collinear starts. On the structure relaxed from parallel spins, rougher runs with fewer k-points give the states these energies in meV per Ni, by the share of Ni–Ni pairs that are opposed: this order (all at 3.13 Å and all at 3.70 Å), −3.1; all at 3.13 Å and 1/3 at 3.70 Å (0.4 μB on Ni), −1.8; no moments, 0. With each relaxed and with the full k-points, this state lies 4.7 meV per Ni below the state without moments.", "Band gap (r²SCAN): none, so it is a metal. The density of states at the Fermi level, averaged over about 0.1 eV, is 0.38 per eV per atom."]}, "run_times": {"this_calculation": ["r²SCAN single point, 7 runs: from 6 s (6 atoms, 432 k-points, light settings) to 16 s (6 atoms, 432 k-points, spin-polarised, light settings) on 4 vCPUs (AMD EPYC), summing to 66 s.", "r²SCAN single point, 3 runs (12 atoms, spin-polarised): from 14 s (216 k-points, light settings) to 35 s (640 k-points) on 16 vCPUs (Intel Xeon), summing to 64 s.", "r²SCAN relaxation, 2 runs (6 atoms, 540 k-points, 6 steps): 9 to 15 s each on 4 vCPUs (AMD EPYC).", "r²SCAN relaxation (12 atoms, 224 k-points, spin-polarised, 6 steps): 24 s on 16 vCPUs (AMD EPYC).", "r²SCAN single point (12 atoms, 216 k-points, spin-polarised, light settings): 2.6 min on 16 vCPUs (Intel Xeon).", "r²SCAN single point with band energies (12 atoms, 640 k-points, bands at 164 k-points, spin-polarised): 26 s on 16 vCPUs (Intel Xeon).", "Together these used 79 vCPU-minutes."]}}